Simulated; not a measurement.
{"formula": "Pt2CuSn4", "space_group": "R-3m", "property": "Mössbauer parameters", "of": {"nucleus": "119Sn"}, "method": {"name": "r²SCAN", "program": "dft", "known_error": "In our tests its isomer shifts missed 27 measured ones by 0.12 mm/s on average, and its splittings were typically a quarter off, and too large for tin(II)."}, "notes": ["The parameters are for atoms at rest. Velocities are for the γ ray of 23.87 keV. The splitting has the sign of eQVzz, for the excited level's tabulated quadrupole moment Q of −132 mb (Stone, IAEA, INDC(NDS)-0833, 2021). A site's number counts its element's sites in the structure's order.", "The isomer shift is against CaSnO₃ or SnO₂, from the density at the nucleus by a straight line that is fitted to the measured shifts of 27 sites. How well it ranks similar crystals hasn't been tested.", "Spin–orbit coupling is left out, which can move the gradients at and beside Pt and Sn. In our tests it moved some heavy elements' by next to nothing, and Bi's in Bi₂Se₃ by over half."], "values": {"sites": {"Sn1": {"isomer_shift_mm_per_s": 1.89, "quadrupole_splitting_mm_per_s": -0.51, "Vzz_1e21_V_per_m2": 6.15, "asymmetry": 0, "Vzz_axis": "along c (towards a neighbouring Pt)"}, "Sn2": {"isomer_shift_mm_per_s": 2.05, "quadrupole_splitting_mm_per_s": -0.76, "Vzz_1e21_V_per_m2": 9.14, "asymmetry": 0, "Vzz_axis": "along c"}}, "mean_isomer_shift_mm_per_s": 1.97}, "structure": {"cell": {"a": 4.339, "c": 26.901}, "sites": [["Pt", "6c", 0, 0, 0.0958], ["Cu", "3a", 0, 0, 0], ["Sn", "6c", 0, 0, 0.2014], ["Sn", "6c", 0, 0, 0.3802]], "relaxed_in": "r²SCAN", "starting_structure": "a calculated one from the Alexandria database"}, "ground_state": {"method": "r²SCAN", "program": "dft", "energy_above_hull_meV_per_atom": 12, "magnetic_order": "none"}, "notes_on_the_results": {"notes": ["By Löwdin's projections, Sn1's valence shell holds 1.45 s and 2.54 p electrons, of which the p orbital along the axis of Vzz holds 0.82 electrons, and the two across it 0.86 each on average; Sn2's valence shell holds 1.57 s and 2.68 p electrons, of which the p orbital along the axis of Vzz holds 0.80 electrons, and the two across it 0.94 each on average. These counts move charge from anions to cations, so they compare only between sites with like neighbours, and to about 0.03 electron. In our tests an imbalance of under 0.2 electron followed the gradient poorly. In a few test crystals an s electron was worth about +3.6 mm/s of shift, and a p electron −0.4."]}, "run_times": {"this_property": ["r²SCAN single point with electric field gradients (7 atoms, 3,200 k-points): 10 s on 16 vCPUs (AMD EPYC).", "r²SCAN single point with electric field gradients (7 atoms, 1,350 k-points): 25 s on 4 vCPUs (AMD EPYC).", "r²SCAN single point (7 atoms, 722 k-points): 24 s on 4 vCPUs (AMD EPYC).", "Together these used 5.9 vCPU-minutes."]}}